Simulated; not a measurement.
{"formula": "AgMn(PO4)2", "space_group": "P-1", "property": "magnetocrystalline anisotropy and orbital moments", "method": {"name": "r²SCAN with spin–orbit coupling, by second variation with a local stand-in for r²SCAN's exchange–correlation kernel in the spins' response", "program": "dft", "known_error": "On insulators with first-row d³ or high-spin d⁵ ions in our tests, it missed the measured anisotropy by up to 0.35 meV per magnetic atom."}, "notes": ["The finest k-mesh has 2,048 points, with 92 empty bands and a smearing of 0.1 eV.", "An element's sites are numbered as they come in the structure.", "The remaining notes are on the crystal's structure and ground state.", "r²SCAN+U can choose the wrong magnetic order, or give one to a crystal that really has none."], "caution": "Some of these results are doubtful; see the notes after them.", "structure": {"cell": {"a": 4.697, "b": 4.725, "c": 7.883, "alpha": 83.02, "beta": 83.57, "gamma": 60.62}, "sites": [["Ag", "1a", 0, 0, 0], ["Mn", "1h", 0.5, 0.5, 0.5], ["P", "2i", 0.1895, 0.1958, 0.2987], ["O", "2i", 0.1413, 0.5251, 0.6412], ["O", "2i", 0.2166, 0.8607, 0.3577], ["O", "2i", 0.2184, 0.2202, 0.1018], ["O", "2i", 0.4762, 0.2229, 0.3563]], "relaxed_in": "r²SCAN+U (U = 1.7 eV on Mn)", "starting_structure": "a calculated one from the Alexandria database"}, "values": {"anisotropy_constant_MJ_per_m3": null}, "ground_state": {"method": "r²SCAN+U", "program": "dft", "energy_above_hull_meV_per_atom": 72, "magnetic_order": "ferrimagnetic"}, "notes_on_the_results": {"notes": ["None of the figures below is given as a value, since r²SCAN loses the gap that the crystal has in its ground state.", "Spin–orbit coupling is added to the collinear state by second variation. In r²SCAN the spin moments within atomic spheres are Ag −0.30, Mn 2.46, O3 −0.12 μB. This calculation leaves out the U, so its moments and gap differ from the ground state's. The net spin moment gives μ₀M = 0.15 T.", "The easiest direction comes out as [0.67 1 0.37]. Spins along [1 3 −4] cost 0.225 meV per magnetic atom more, and along [1 −0.83 −0.04], the hardest, 0.325. The barrier between the first two is K = 0.239 MJ/m³, to within about 0.028 from the k-points and their smearing.", "Orbital moments within atomic spheres, in second variation, with the spins along [0.67 1 0.37] and then along [1 3 −4], and positive where parallel to the atom's spin: Ag 0.009 and 0.110; Mn −0.019 and −0.019; O3 0.002 and −0.018 μB.", "The remaining notes are on the crystal's structure and ground state.", "The crystal's relaxation moved far from the starting structure.", "The crystal's relaxation began in space group R-3 with 12 atoms in the primitive cell, and didn't keep that symmetry.", "The crystal has moments on Ag, which has no U, and in our tests on such compounds so narrow a gap in r²SCAN+U was typically a seventh of HSE06's."]}, "run_times": {"this_property": ["r²SCAN single point with force-theorem magnetic anisotropy, 2 runs (12 atoms, 256 k-points, spin-polarised): 52 s and 3.6 min (2,048-point k-mesh for the non-self-consistent bands) on 16 vCPUs (AMD EPYC).", "pymatgen, Ewald sums of magnetic dipoles: 1 s on 4 vCPUs (AMD EPYC).", "Together these used 72 vCPU-minutes."]}}